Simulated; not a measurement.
{"formula": "As2Se3", "space_group": "C2/m", "property": "a dopant's or impurity's charge states, levels and formation energy", "of": {"defect": "Sb on Se's site", "site": ["Se", "4i", 0.131, 0, 0.966]}, "series": ["Guests on Se's site in As2Se3 (C2/m)", "Sb on Se's site in different crystals"], "results": {"r²SCAN+rVV10": {"method": {"name": "r²SCAN+rVV10 supercell at one k-point, searched from several starting structures in PBEsol, corrected for its size, and set against HSE06's band edges, with the energies of the states that are stable or nearly so from a larger supercell of 100 atoms at four k-points", "program": "VASP 6.6.1 for the supercells and the alignment of the band edges, and our DFT code for the host's permittivities, gap in HSE06 and competing phases, with our own scripts for the search, the relaxations and the size correction", "known_error": "As it's run here, 23 levels of single acceptors were 0.20 eV from measured ones on average, or 48% of their mean depth, and mostly too deep. It gave no value for 1 more, which may be the harder ones. For impurities of all sorts it missed our pass mark in Ge, since it lacked over a fifth of the levels and it often mistook the change from one guest to another: 29 levels were 24% of the gap off on average, and mostly too high. The tests of the method as it's run here weren't blind: the calculation, and our rules for which values count, were refined after results on those cases had been seen, though nothing was fitted to them. With earlier builds and no larger supercell, a blind test missed our pass mark on 15 acceptors, whose depths were 0.20 eV from measured ones on average (75% of the mean depth), and mostly too large. Formation energies were checked only for 8 interstitial 3d metals in Si, and were 0.43 eV (16%) from measured ones on average, and mostly too low.", "formation_energies": "They are VASP's, all shifted by under 0.01 eV, which is our DFT code's difference from it on single points at a charge of −1, each with its own elements. That is because VASP's PAW files here are lighter."}, "values": {"host_band_gap_in_HSE06_eV": 1.06, "stable_charges": [3, 1, -1], "transition_levels": [{"charges": "+3/+1", "above_valence_band_eV": 0.25, "below_conduction_band_eV": 0.81}, {"charges": "+1/-1", "above_valence_band_eV": 0.32, "below_conduction_band_eV": 0.74}], "formation_energy_with_fermi_level_at_valence_band_top_eV": {"+3": 0.5, "+2": 0.98, "+1": 1.01, "0": 1.56, "-1": 1.65}, "formation_energy_with_fermi_level_in_mid_gap_eV": 1.12, "growth_for_these_energies": {"favours_the_defect": "most", "chemical_potentials_from_elements_at_0_K_eV": {"Sb": -0.41}, "in_equilibrium_with": ["elemental As", "solid Sb₂Se₃ from the Materials Project"]}}, "bader_charges": {"method": "Bader's partition of r²SCAN+rVV10's density in our DFT code, on VASP's structures and spins, in units of e. They are usually much smaller than formal charges.", "by_the_cell's_charge": {"+3": {"guest": 0.79, "atom_that_it_replaces": -0.4, "nearest_neighbours": [{"element": "As", "count": 1, "in_the_perfect_crystal": 0.66}, {"element": "Se", "count": 2, "mean_charge": -0.4, "in_the_perfect_crystal": -0.42}]}, "+1": {"guest": 0.63, "atom_that_it_replaces": -0.4, "nearest_neighbours": [{"element": "As", "count": 2, "mean_charge": 0.31, "in_the_perfect_crystal": 0.66}, {"element": "Se", "count": 1, "mean_charge": -0.49, "in_the_perfect_crystal": -0.4}]}, "−1": {"guest": 0.27, "atom_that_it_replaces": -0.4, "nearest_neighbours": [{"element": "As", "count": 3, "mean_charge": 0.39, "in_the_perfect_crystal": 0.66}]}}}, "second_code": {"method": "Our DFT code repeated the stable states in r²SCAN+rVV10 as single points on VASP's structures and spins, with its own PAW files and its own energies of the elements. It then searched each for a lower electronic state, with the spin free and the atoms held. The structures, the band edges, any change in a larger supercell and any hydrogen-like estimate are taken from the first calculation, so those aren't checked.", "levels_above_valence_band": {"(+3/+1)": {"VASP_eV": 0.25, "dft_eV": 0.26, "difference_as_percent_of_the_gap": 0.7}, "(+1/−1)": {"VASP_eV": 0.32, "dft_eV": 0.33, "difference_as_percent_of_the_gap": 0.8}}, "formation_energy_from_the_elements_in_mid_gap": {"VASP_eV": 0.91, "dft_eV": 0.91, "difference_as_percent": 0.0}, "search_by_charge": {"+3": "It found no state more than 0.05 eV lower.", "+1": "It found no state more than 0.05 eV lower.", "−1": "It found no state more than 0.05 eV lower."}}}, "HSE06": {"method": {"name": "HSE06 supercell at one k-point, with the atoms relaxed from where r²SCAN+rVV10 left them after a search in PBEsol, and corrected for its size, with r²SCAN+rVV10's changes of energy in a larger supercell of 100 atoms at four k-points", "program": "Our DFT code, after the semilocal runs in VASP 6.6.1, with our own scripts for the search, the relaxations and the size correction", "known_error": "As it's run here, 22 levels of single acceptors were 0.12 eV from measured ones on average, or 29% of their mean depth. It gave no value for 2 more, which may be the harder ones. For impurities of all sorts it missed our pass mark in Ge, since it lacked over a fifth of the levels and it often mistook the change from one guest to another: 30 levels were 24% of the gap off on average, and mostly too high. The tests of the method as it's run here weren't blind: the calculation, and our rules for which values count, were refined after results on those cases had been seen, though nothing was fitted to them."}, "values": {"stable_charges": null, "transition_levels": null}}, "DD-RSH-CAM": {"method": {"name": "DD-RSH-CAM supercell at one k-point, with the atoms relaxed from where r²SCAN+rVV10 left them after a search in PBEsol, and corrected for its size, with r²SCAN+rVV10's changes of energy in a larger supercell of 100 atoms at four k-points", "program": "Our DFT code, after the semilocal runs in VASP 6.6.1, with our own scripts for the search, the relaxations and the size correction", "known_error": "As it's run here, 20 levels of single acceptors were 0.53 eV from measured ones on average, or 122% of their mean depth, and mostly too deep. We count that as a miss. It gave no value for 4 more, which may be the harder ones. For impurities of all sorts it missed our pass mark in Ge, since it lacked over a fifth of the levels and it often mistook the change from one guest to another: 30 levels were 23% of the gap off on average, and mostly too high. The tests of the method as it's run here weren't blind: the calculation, and our rules for which values count, were refined after results on those cases had been seen, though nothing was fitted to them."}, "values": {"host_band_gap_eV": 0.94, "stable_charges": null, "transition_levels": [{"charges": "+3/+2", "above_valence_band_eV": null, "below_conduction_band_eV": null}, {"charges": "+2/+1", "above_valence_band_eV": null, "below_conduction_band_eV": null}, {"charges": "+1/-1", "above_valence_band_eV": 0.35, "below_conduction_band_eV": 0.58}]}}}, "formation_energy_from_the_elements_in_mid_gap": {"about": "The guest comes from its element at 0 K, and any atom that it replaces returns to its own, so no compound limits their chemical potentials. The Fermi level is in the middle of HSE06's gap, and each method has its own lowest charge there. The elements have r²SCAN's structures and magnetic orders in each method, but for weak moments and moves worth under 0.05 eV, and any change that r²SCAN found in a larger supercell is added in each, except as the notes on HSE06 say. Unless it's noted otherwise, the r²SCAN and rev-vdW-DF2 values are VASP's, shifted by our DFT code's difference from it on single points in r²SCAN. The HSE06 value comes from the same code and supercells as its levels, with no dispersion forces. The rev-vdW-DF2 value comes from single points in VASP on r²SCAN's structures and spins, at each charge within 0.5 eV of the lowest in r²SCAN. HSE06's and rev-vdW-DF2's formation energies haven't been checked against measurements.", "r²SCAN+rVV10": {"program": "VASP, shifted towards our DFT code", "charge": -1, "energy_eV": 0.91}, "HSE06": {"no_value": "It isn't settled in this method."}, "rev-vdW-DF2": {"program": "VASP, shifted towards our DFT code", "charge": -1, "energy_eV": 0.94}, "agreement": {"on_the_sign": "they agree", "spread_eV": 0.03, "spread_as_percent_of_the_mean_size": 3}}, "explaining_quantities": {"about": "These are for the first supercell, and the charges that came out stable, except those whose energy is only an estimate. Each functional relaxes from the last one's structure, and stops once it's predicted to gain under 8 meV more (16 in r²SCAN, after its first step), so distances may be a few hundredths of an Å off its own minimum, or still the last one's. One k-point can split bonds that should be equal, by as much as 6% for a soft centre in a narrow gap, and so a splitting of that size doesn't show a real distortion. A guest's move off its site may be false too. Orbitals are Kohn–Sham ones at the supercell's one k-point, which misses the band edges, and count from that functional's own valence-band top with no correction for the cell's charge, so they aren't transition levels. The nearest atoms needn't all be bonded.", "host_band_edges_on_r²SCAN+rVV10's_structure_with_the_mean_potentials_aligned": {"r²SCAN+rVV10": {"valence_band_top_eV": 0.0, "conduction_band_bottom_eV": 0.74}, "HSE06": {"conduction_band_bottom_eV": 0.91}}, "host_static_permittivity_in_r²SCAN_principal_values": [13.2, 77.5, 100.7], "r²SCAN+rVV10": {"moments_and_shares": "within VASP's atomic spheres", "nearest_atoms_of_the_replaced_atom_Å": {"As": [2.53, 2.61, 2.61]}, "by_charge": {"+3": {"nearest_atoms_Å": {"Se": [2.6, 2.6], "As": [2.69]}, "guest_off_its_site_Å": 1.72, "largest_move_of_a_host_atom_Å": 1.62, "the_cell's_moment_μB": 0, "highest_filled_orbital": {"percent_on_the_guest": 2}, "lowest_empty_orbital": {"eV": 0.9, "percent_on_the_guest": 4}}, "+1": {"nearest_atoms_Å": {"Se": [2.57], "As": [2.74, 2.74]}, "guest_off_its_site_Å": 0.84, "largest_move_of_a_host_atom_Å": 0.71, "the_cell's_moment_μB": 0, "highest_filled_orbital": {"eV": -0.13, "percent_on_the_guest": 4}, "lowest_empty_orbital": {"eV": 0.94, "percent_on_the_guest": 10}}, "-1": {"nearest_atoms_Å": {"As": [2.7, 2.7, 2.71]}, "guest_off_its_site_Å": 0.33, "largest_move_of_a_host_atom_Å": 0.16, "the_cell's_moment_μB": 0, "highest_filled_orbital": {"eV": -0.03, "percent_on_the_guest": 8}, "lowest_empty_orbital": {"eV": 1.04, "percent_on_the_guest": 2}}}}, "DD-RSH-CAM": {"moments_and_shares": "Hirshfeld's and Voronoi's, in our DFT code", "nearest_atoms_of_the_replaced_atom_Å": {"As": [2.52, 2.6, 2.6]}, "by_charge": {"+3": {"is_settled": false, "nearest_atoms_Å": {"Se": [2.6, 2.6], "As": [2.66]}, "guest_off_its_site_Å": 1.77, "largest_move_of_a_host_atom_Å": 1.62, "the_cell's_moment_μB": 0, "highest_filled_orbital": {"eV": -0.22, "percent_on_the_guest": 2}, "lowest_empty_orbital": {"eV": 1.17, "percent_on_the_guest": 4}}, "+2": {"is_settled": false, "nearest_atoms_Å": {"Se": [2.55], "As": [2.78, 2.78]}, "guest_off_its_site_Å": 0.76, "largest_move_of_a_host_atom_Å": 0.61, "the_cell's_moment_μB": 1, "moment_on_the_guest_μB": 0.06, "highest_filled_orbital": {"eV": -0.08, "percent_on_the_guest": 5}, "lowest_empty_orbital": {"eV": 0.25, "percent_on_the_guest": 6}}, "+1": {"is_settled": false, "nearest_atoms_Å": {"Se": [2.57], "As": [2.76, 2.75]}, "guest_off_its_site_Å": 0.83, "largest_move_of_a_host_atom_Å": 0.71, "the_cell's_moment_μB": 0, "highest_filled_orbital": {"eV": -0.14, "percent_on_the_guest": 4}, "lowest_empty_orbital": {"eV": 1.22, "percent_on_the_guest": 10}}, "-1": {"is_settled": false, "nearest_atoms_Å": {"As": [2.71, 2.71, 2.71]}, "guest_off_its_site_Å": 0.35, "largest_move_of_a_host_atom_Å": 0.17, "the_cell's_moment_μB": 0, "highest_filled_orbital": {"eV": -0.03, "percent_on_the_guest": 10}, "lowest_empty_orbital": {"eV": 1.31, "percent_on_the_guest": 1}}}}}, "structure": {"host": {"relaxed_in": "r²SCAN+rVV10", "relaxed_by": "our DFT code", "cell": {"a": 13.681, "b": 3.733, "c": 9.505, "beta": 94.74}, "sites": [["As", "4i", 0.1153, 0, 0.4327], ["As", "4i", 0.2954, 0, 0.8623], ["Se", "4i", 0.131, 0, 0.966], ["Se", "4i", 0.2728, 0, 0.3345], ["Se", "4i", 0.4666, 0, 0.7111]], "starting_structure": "a measured one from the Crystallography Open Database"}, "defect_in_r²SCAN+rVV10": {"supercell_vectors_Å": [[-0.808, 0.0, 9.471], [6.841, -9.333, 0.016], [6.841, 9.333, 0.016]], "the_16_nearest_atoms_from_the_guest_by_charge_Å": {"+3": [["Se", 0.34, 1.93, -1.71], ["Se", 0.34, -1.93, -1.71], ["As", 2.51, 0.0, 0.97], ["As", -0.33, 2.05, 2.91], ["As", -0.33, -2.05, 2.91], ["Se", 2.06, 2.08, 2.22], ["Se", 2.06, -2.09, 2.22], ["Se", -3.29, 1.83, -1.07], ["Se", -3.29, -1.83, -1.06], ["As", -1.08, 0.0, -3.81], ["Se", 3.69, 0.0, -1.63], ["As", 1.16, 3.87, 0.24], ["As", 1.16, -3.87, 0.23], ["Se", -1.18, 3.7, 1.19], ["Se", -1.18, -3.7, 1.19], ["As", 2.57, -1.85, -2.74]], "+1": [["Se", -2.47, 0.0, 0.71], ["As", 0.98, -1.9, 1.72], ["As", 0.98, 1.9, 1.71], ["Se", -1.27, -1.93, -2.34], ["Se", -1.27, 1.93, -2.34], ["As", 3.54, 0.0, -0.56], ["Se", 0.6, -3.81, 0.25], ["Se", 0.6, 3.81, 0.24], ["Se", -0.77, 2.0, 3.31], ["Se", -0.77, -2.0, 3.32], ["Se", 2.17, 1.88, -2.77], ["Se", 2.17, -1.88, -2.77], ["As", -3.49, -1.88, -0.97], ["As", -3.49, 1.89, -0.97], ["As", -2.14, 0.0, -3.65], ["As", 1.33, 0.0, -4.28]], "-1": [["As", 1.05, -1.85, 1.67], ["As", 1.05, 1.85, 1.67], ["As", 2.55, 0.0, -0.93], ["Se", -3.32, 0.0, 0.76], ["Se", -1.76, 1.9, -2.29], ["Se", -1.76, -1.9, -2.3], ["Se", 0.28, -3.75, 0.17], ["Se", 0.28, 3.75, 0.17], ["Se", 1.87, 1.85, -2.74], ["Se", 1.87, -1.85, -2.75], ["Se", -1.28, 1.88, 3.12], ["Se", -1.29, -1.88, 3.13], ["Se", 3.45, -1.85, 0.74], ["Se", 3.46, 1.85, 0.73], ["Se", 1.91, 0.0, 3.66], ["As", -0.32, 0.0, 4.48]]}}}, "notes": {"on all the methods": ["Charges from +3 to −1 were calculated, in a supercell of 50 atoms whose images lie 9.5 Å apart. There, at one mean-value k-point, away from Γ, VASP relaxed 124 defect structures with PBEsol, and then, with r²SCAN+rVV10, the best at each charge that the defect held. A relaxation stops, often at its first step in the second functional, once it is predicted to gain under 4 meV more in the first or 8 meV in the second (16 after its first step), and that gain is counted. One that runs out of steps may have up to 50 meV left. The size correction (after Kumagai and Oba) uses a static permittivity of 13 to 101 by axis. Of the structures in PBEsol, 52 began from random distortions on the reported site, at charges of +3, +2, +1, 0 and −1, and two of these came to no usable end. Where PBEsol left other forms near the best there, the lowest few were relaxed in r²SCAN+rVV10 too. Last, seven in PBEsol began from the best structure of a nearby charge. That stage, with its finds carried to nearby charges, lowered the first supercell's own state by 0.24 eV at +3. Since the first supercell's size can decide between close structures, two more of them, at a charge of +3, were relaxed in r²SCAN+rVV10 in a larger one too. No clearly lower state came of that. Each of three sites of Se had its own search through the charges. The numbers here are for the site Se1, on which the defect costs least in r²SCAN+rVV10, to within 0.05 eV, at a charge of +1.", "An element's sites are numbered in the order in which the structure lists them.", "Every value leaves out spin–orbit coupling, which in r²SCAN+rVV10 hardly changes the host's gap.", "The host was relaxed with its symmetry kept. On a coarser k-mesh that both codes took, VASP's gap with the supercell's PAW files differs from our DFT code's in HSE06 by −0.013 eV (−1.2%), and in DD-RSH-CAM by +0.009 eV (+0.9%).", "DD-RSH-CAM's share of exact exchange comes from the electronic permittivity in r²SCAN, and wasn't made self-consistent. Fitted to the screening in the random-phase approximation on r²SCAN's bands, its inverse range is 1.22 Å⁻¹.", "The search can still miss a lower structure. In 91 settled defects of a random sample, twelve further random starting structures at each charge that they held lowered the least energy at some Fermi level by over 0.1 eV in 11, in r²SCAN's first supercell. The median of those falls was 0.4 eV (17% of the gap), and the largest 1.9 eV. Counting unstable charges too, 27 of 424 states fell by over 0.1 eV. This record's values include no such further random structures.", "At a charge of +3, the stage with random starts replaced the search's earlier state, for a gain of under 0.5 eV. That earlier state may not have gone on to any larger supercell or hybrid, where it could be the lower. ", "To scale any error here, 0.1 eV is 9.4% of this crystal's gap in HSE06. The tests and other runs of ours that the methods' notes cite mostly used earlier builds of the programs."], "on r²SCAN+rVV10": ["Aligned by the mean electrostatic potential, HSE06's valence-band top lies 0.15 eV below r²SCAN+rVV10's, and its conduction-band bottom 0.17 eV above r²SCAN+rVV10's, whose gap is 0.74 eV with the supercell's settings. Unless it is said below, a deep level stays put while those edges move, so its depth changes by that edge's shift.", "With r²SCAN+rVV10, VASP also relaxed the states that are stable or nearly so in a larger supercell, of 100 atoms whose images lie 13.7 Å apart, and corrected them likewise. That changed their energies by +0.38 eV at +3, −0.06 eV at +2, +0.23 eV at +1, −0.04 eV at 0 and −0.01 eV at −1. In that cell they and the perfect crystal were last relaxed with four k-points in place of one, which by itself changed their energies by up to 0.04 eV, except that a state with a trapped or a widely spread carrier kept one, and takes that change from a state without it. The results include those changes, while the structures are the first cell's. Any other charge takes the change of the nearest one that was repeated. Counting from the valence-band top, the first cell alone gave (+3/+1) at 0.32 eV; (+1/−1) at 0.44 eV. A still larger cell might move (+1/−1) by up to as much again, either way. For the charge +2 the larger cell seems to have fallen into a lower form. Relaxed again in r²SCAN+rVV10 from HSE06's structure, the first cell reaches a like one, 0.21 eV below its earlier state. So at that charge r²SCAN+rVV10's structure, orbitals and any capture are that form's, as are any single points on it, while its energy is still the larger cell's.", "The level (+3/+1) takes more than one electron at once (negative U), and there the charge +2 lies 0.22 eV higher. The level (+1/−1) takes more than one electron at once (negative U), and there the charge 0 lies 0.23 eV higher.", "At a charge of −1, it has 3 As at 2.71 Å, where Se had 3 As at 2.53 to 2.62 Å, and lies 0.3 Å off the site. At a charge of +1, it has 1 Se at 2.57 Å and 2 As at 2.74 Å, where Se had 3 As at 2.53 to 2.62 Å (of which 1 As is now 3.58 Å away), and lies 0.8 Å off the site, and 3 As atoms have moved 0.7 Å off their sites. At a charge of +3, it has 2 Se at 2.60 Å and 1 As at 2.69 Å, where Se had 3 As at 2.53 to 2.62 Å (of which 2 As are now 3.58 Å away), and lies 1.7 Å off the site, and one As atom has moved 1.6 Å away from the defect's site.", "At a charge of +3 at least one starting structure didn't settle, or moved atoms too far out for this cell, and is left out. That near the valence-band top, and at so high a charge, (+3/+1) may not lie in the gap at all, given the error of the correction for the cell's size.", "The levels on the other sites are only for information, and are from r²SCAN+rVV10's energies in the first supercell, counted from HSE06's valence-band top. On Se3 it costs 0.33 eV less in mid-gap, and has (+1/−1) at 0.20 eV. On Se2 it costs 0.03 eV less in mid-gap, and has (+1/−1) at 0.35 eV.", "The chemical potentials rest on energies at 0 K in r²SCAN+rVV10, by our DFT code, of the elements, the host and any competing phases, each relaxed within its symmetry and searched for lower magnetic states in small cells. Those phases were picked from lists of known and predicted crystals by earlier calculations and learned potentials' estimates, so one may have been missed. Unmeasured cells that seem to be only the host with a little of the guest weren't counted.", "By these energies, which may misrank them, this crystal lies at least 14 meV per atom above another form of its formula. Competing phases that are at least four fifths that formula were raised by as much for that part of their atoms, or that difference would count many times over.", "Only the nearest neighbours are listed, so longer bonds may be left out."], "on HSE06": ["Our DFT code then relaxed the perfect cell and five of the defect's structures in HSE06, on the same lattice but without dispersion forces. The perfect cell's atoms moved by up to 0.03 Å, which gained 0.09 eV, and the defect's structures were given the same moves beforehand. The valence-band top and the gap of 1.02 eV are HSE06's by our DFT code for the crystal's own cell, whose atoms were relaxed likewise, but on a k-mesh and with its symmetry kept. That narrowed the gap by 0.04 eV.", "At each structure's end our DFT code searched for a lower electronic state, with the net spin free. The atoms were held in that search, so it can miss a state that is lower only once they have moved. For the states that count it found none more than 0.03 eV lower.", "With r²SCAN+rVV10, VASP also relaxed the states that are stable or nearly so in a larger supercell, of 100 atoms whose images lie 13.7 Å apart, and corrected them likewise. That changed their energies by +0.38 eV at +3, −0.06 eV at +2, +0.23 eV at +1, −0.04 eV at 0 and −0.01 eV at −1. In that cell they and the perfect crystal were last relaxed with four k-points in place of one, which by itself changed their energies by up to 0.04 eV, except that a state with a trapped or a widely spread carrier kept one, and takes that change from a state without it. HSE06 wasn't run in that cell, and its energies at those charges are given the same changes. A still larger cell might move a level by up to as much again, either way. Any other charge takes the change of the nearest one that was repeated. An exception is a charge of +2, where HSE06's energy is changed by +0.15 eV instead. There the larger cell seems to have fallen into a lower form that HSE06's cell already has, and whose gain would otherwise count twice. Relaxed in r²SCAN+rVV10 from HSE06's structure, and corrected likewise, the first cell too ends below its earlier energy, by at least the part that is left out.", "Its levels in HSE06 aren't settled, since not every run finished soundly.", "Counting from the valence-band top, the study from r²SCAN+rVV10's energies, in HSE06's gap of 1.06 eV on r²SCAN's structure, has (+3/+1) at 0.25 eV; (+1/−1) at 0.32 eV.", "These further numbers aren't settled. A state at a charge of +1 isn't counted, since in the hybrid even the atoms far from the defect moved a long way. If it is counted, then by HSE06's own states, at +3, +2, +1, 0 and −1, (+3/+1) lies 0.22 eV above the valence-band top, and (+1/−1) lies 0.47 eV below the conduction-band bottom."], "on DD-RSH-CAM": ["Our DFT code then relaxed the perfect cell and five of the defect's structures in DD-RSH-CAM, on the same lattice but without dispersion forces. The perfect cell's atoms moved by up to 0.02 Å, which gained 0.05 eV, and the defect's structures were given the same moves beforehand. The valence-band top and the gap of 0.94 eV are DD-RSH-CAM's by our DFT code for the crystal's own cell, whose atoms were relaxed likewise, but on a k-mesh and with its symmetry kept. That narrowed the gap by 0.02 eV. DD-RSH-CAM's share of exact exchange falls from 100% at short range to 6% at long range, which is the inverse of the crystal's electronic permittivity, and is half way between at 0.4 Å.", "A carrier is widely spread in the hybrid. In so small a cell such a hole's exchange with itself and the size correction tend to make its level too deep, and it may really be shallow. The levels beside a charge of +2 aren't settled.", "At each structure's end our DFT code searched for a lower electronic state, with the net spin free. The atoms were held in that search, so it can miss a state that is lower only once they have moved. For the states that count it found none more than 0.03 eV lower.", "With r²SCAN+rVV10, VASP also relaxed the states that are stable or nearly so in a larger supercell, of 100 atoms whose images lie 13.7 Å apart, and corrected them likewise. That changed their energies by +0.38 eV at +3, −0.06 eV at +2, +0.23 eV at +1, −0.04 eV at 0 and −0.01 eV at −1. In that cell they and the perfect crystal were last relaxed with four k-points in place of one, which by itself changed their energies by up to 0.04 eV, except that a state with a trapped or a widely spread carrier kept one, and takes that change from a state without it. DD-RSH-CAM wasn't run in that cell, and its energies at those charges are given the same changes. A still larger cell might move a level by up to as much again, either way. Any other charge takes the change of the nearest one that was repeated.", "As the Fermi level rises through the gap, the defect's charge seems to go from +3 to +2, then +1, then −1. (+3/+2) isn't settled, and came out 0.19 eV above the valence-band top and 0.75 eV below the conduction-band bottom. (+2/+1) isn't settled, and came out 0.29 eV above the valence-band top and 0.65 eV below the conduction-band bottom. (+1/−1) lies 0.35 eV above the valence-band top and 0.58 eV below the conduction-band bottom. It takes more than one electron at once (negative U), and there the charge 0 lies 0.15 eV higher.", "Counting from the valence-band top, the study from r²SCAN+rVV10's energies, in HSE06's gap of 1.1 eV, has (+3/+1) at 0.25 eV; (+1/−1) at 0.32 eV. That puts (+3/+1) 0.81 eV and (+1/−1) 0.74 eV below HSE06's conduction-band bottom.", "At a charge of −1, it has 3 As at 2.71 Å, where Se had 3 As at 2.52 to 2.61 Å, and lies 0.3 Å off the site. At a charge of +1, it has 1 Se at 2.57 Å and 2 As at 2.75 Å, where Se had 3 As at 2.52 to 2.61 Å (of which 1 As is now 3.53 Å away), and lies 0.8 Å off the site, and 3 As atoms have moved 0.7 Å off their sites. At a charge of +2, with one unpaired electron, it has 1 Se at 2.55 Å and 2 As at 2.78 Å, where Se had 3 As at 2.52 to 2.61 Å (of which 1 As is now 3.42 Å away), and lies 0.8 Å off the site. At a charge of +3, it has 2 Se at 2.60 Å and 1 As at 2.66 Å, where Se had 3 As at 2.52 to 2.61 Å (of which 2 As are now 3.60 Å away), and lies 1.8 Å off the site, and one As atom has moved 1.6 Å away from the defect's site.", "The defect's own relaxation in DD-RSH-CAM gained 0.03 eV at +3, 0.16 eV at +2, 0.03 eV at +1, 0.02 eV at 0 and 0.02 eV at −1. At a charge of +2 a carrier has a wide orbital, which in so small a cell gains up to 0.10 eV too much by exchange with itself, so it may be bound that much less.", "The following capture's numbers are only for information, and aren't settled, since one of its two states isn't counted as stable. At a charge of 0 the defect can capture an electron from the conduction-band bottom, which frees 0.73 eV. The atoms then move, by 2.5 amu^½ Å in mass-weighted distance, and give 0.15 eV to phonons, so the emission peaks at 0.59 eV. Of that relaxation, 0.06 eV is the correction for the cell's size, mostly for the ions' polarisation beyond it. The motion and its forces are only those within the cell. By the forces that set off that motion, the phonons' mean energy is 19 meV, and so the Huang–Rhys factor is 7.6. That makes the band 0.13 eV wide at half its height in the cold, and 0.21 eV at 300 K. The two states' parabolas cross 0.59 eV up, which is the classical barrier to capture without light. Any error in DD-RSH-CAM's gap passes into these energies. This capture is at the level (0/−1), 0.20 eV above the valence-band top and 0.73 eV below the conduction-band bottom. That isn't among the levels above, since the state at a charge of 0 misses being stable by 0.15 eV where it comes nearest. In that state, with one unpaired electron and 42% of the atoms' spin on one Sb, one Se and one As, it has 3 As at 2.73 Å, where Se had 3 As at 2.52 to 2.61 Å, and lies 0.3 Å off the site.", "At a charge of +3 at least one starting structure didn't settle, or moved atoms too far out for this cell, and is left out. That near the valence-band top, and at so high a charge, (+3/+2) and (+2/+1) may not lie in the gap at all, given the error of the correction for the cell's size.", "The levels on the other sites are only for information, and are from r²SCAN+rVV10's energies in the first supercell, counted from HSE06's valence-band top. On Se3 it costs 0.33 eV less in mid-gap, and has (+1/−1) at 0.20 eV. On Se2 it costs 0.03 eV less in mid-gap, and has (+1/−1) at 0.35 eV.", "Only the nearest neighbours are listed, so longer bonds may be left out."]}, "run_times": ["HSE06 single point, with a search for lower states, in our DFT code (50 atoms): 231 s on 8 vCPUs (AMD EPYC).", "HSE06 relaxation, with a search for lower states, in our DFT code, 6 runs (50 atoms): 121 to 2,081 s each on 8 vCPUs (AMD EPYC, Intel Xeon).", "HSE06 band edges of the host in our DFT code (10 atoms): 22 s on 16 vCPUs (AMD EPYC).", "HSE06 relaxation of the host's own cell in our DFT code (10 atoms): 69 s on 8 vCPUs (AMD EPYC).", "HSE06 band edges of the host in our DFT code (10 atoms): 39 s on 8 vCPUs (AMD EPYC).", "DD-RSH-CAM single point, with a search for lower states, in our DFT code, 2 runs (50 atoms): 182 to 186 s each on 8 vCPUs (AMD EPYC, Intel Xeon).", "DD-RSH-CAM relaxation, with a search for lower states, in our DFT code, 7 runs (50 atoms): 165 to 3,168 s each on 8 vCPUs (AMD EPYC, Intel Xeon).", "DD-RSH-CAM band edges of the host in our DFT code (10 atoms): 30 s on 16 vCPUs (AMD EPYC).", "DD-RSH-CAM relaxation of the host's own cell in our DFT code (10 atoms): 66 s on 8 vCPUs (AMD EPYC).", "DD-RSH-CAM band edges of the host in our DFT code (10 atoms): 181 s on 8 vCPUs (Intel Xeon).", "r²SCAN+rVV10 single point, with a search for lower states, in our DFT code, 4 runs (50 atoms): 43 to 81 s each on 8 vCPUs (AMD EPYC, Intel Xeon).", "r²SCAN+rVV10 single point of a reference in our DFT code, 2 runs (2 to 3 atoms): 3 to 10 s each on 8 vCPUs (AMD EPYC)."]}